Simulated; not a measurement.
{"reaction": "WO2 → WO + O", "what": "Loss of O from tungsten dioxide as an atom, in the gas", "about": "Each species is calculated as one uncharged molecule in vacuum, in its lowest form found, whatever its form in a real solid, liquid or vapour. Molecules are chosen to fill series, and some have never been made.", "series": ["Loss of O from MO2 as an atom, in the gas", "Loss of O from WOₙ as an atom, in the gas"], "method": {"program": "The DFT code, in Gaussian basis sets, with all electrons and scalar relativity (X2C).", "structures": "Shapes, conformers and spins were searched with the learned potential OrbMol-v2. The lowest few of each spin were then relaxed in PBE0-D3(BJ), which also gave the harmonic vibrations. That used x2c-TZVPPall on C and H, and the energies' basis on other atoms.", "energies": "Single points on those structures, each with a search for lower electronic states, in x2c-TZVPPall (quadruple zeta from K on) with added diffuse functions, and with no counterpoise correction. Open shells are unrestricted, and so is a singlet where that lowers it. Each species has the spin that is lowest in ωB97M-V, which is the main method. ωB97M(2) is a double hybrid. Its second-order term can fail badly for a partly filled d shell, above all in the first row.", "CCSD(T)": "On restricted Hartree–Fock orbitals, in x2c-TZVPPall, plus MP2's change on going to x2c-QZVPPall with added diffuse functions. Hf to Hg instead have cc-pwCVTZ-PP and cc-pwCVQZ-PP, with core potentials. The valence is correlated, with any shells just under it, and the rest is frozen. It isn't extrapolated to a complete basis.", "thermal_terms": "An ideal gas at 1 bar, of rigid rotors with PBE0-D3(BJ)'s unscaled harmonic vibrations. The entropy of modes under about 100 cm⁻¹ is damped by Grimme's formula. Only one conformer counts, so entropies and free energies of floppy molecules are rough. All the methods share these terms, and the spin–orbit shift.", "charges_and_bond_orders": "Intrinsic charges and spin populations come from the DFT code's own form of intrinsic atomic orbitals, and bond orders are Wiberg–Mayer indices in similar orbitals.", "spin_orbit_coupling": "Its shift is that of self-consistent two-component PBE0, in a triple-zeta basis with spin–orbit core potentials on heavy atoms. A light degenerate radical has its first-order lowering instead, and a free F, Cl or Br atom has its hydride's shift plus that lowering (an atom's from the DFT code's built-in PBE atom)."}, "check_against_measurements": "This reaction counts as unchecked, as the check had too few cases like it. On 30 measured transition metals' bond enthalpies (nearly all to F, Cl or methyl, and none of them to Zr or Hf), ωB97M-V is off by a mean of 18 kJ/mol (4.8%), and passes the marks that were set beforehand.", "check_of_the_search": "Of 139 random reactions that were searched again, with 2.5 times the effort and other random starts, 0 of 263 species and 2 of 32 saddles came out over 4 kJ/mol lower. The largest fall in a barrier was 41 kJ/mol (13%). The reaction enthalpies moved by a mean of 0.1 kJ/mol (0.04%). That leaves out 1 whose repeat hadn't ended.", "doubts": ["WO has a degenerate ground state, whose spin–orbit lowering (about 14 kJ/mol to first order) is treated only roughly, and may be missed in part or wholly. Every method shares that error.", "Some of these results are doubtful; see the notes after them."], "products_less_reactants": {"enthalpy_at_298_K_kJ_per_mol": {"ωB97M-V": 632.4, "PBE0-D3(BJ)": 651.3, "r²SCAN-D4": 706.6, "ωB97M(2)": 666.6, "CCSD(T)": 659.2}, "agreement": "The 5 values agree on its sign. They span 74 kJ/mol, or 12% of ωB97M-V's.", "its_parts_kJ_per_mol": {"ωB97M-V electronic energy": 637.0, "spin–orbit shift": -1.0, "PBE0-D3(BJ) zero-point energy": -8.0, "heating to 298 K": 4.4}, "PBE0-D3(BJ)_entropy_at_298_K_J_per_mol_K": 123, "ωB97M-V_Gibbs_energy_at_1_bar_kJ_per_mol": {"298 K": 596, "500 K": 571, "700 K": 545}, "D3(BJ)_dispersion's_part_of_PBE0's_value_kJ_per_mol": 2.0}, "the_broken_bond_in_PBE0-D3(BJ)": {"ligand": "O", "distances_Å": {"W–O": 1.678}, "bond_order": 2.07, "relaxed_force_constant_N_per_m": 946, "ligand's_intrinsic_charge_e": -0.52, "ligand's_Bader_charge_e": -0.86, "electronic_energy_to_part_the_unrelaxed_fragments_kJ_per_mol": 658, "their_relaxation_afterwards_kJ_per_mol": {"the rest": -4, "the ligand": 0}}, "ceilings_on_the_rate": {"method": "A rough ceiling, as no path was searched: the equilibrium constant, times the rate at which the two products would rejoin if every collision of hard spheres 5 Å across did so, and at most kT/h. A barrier to rejoining, a change of spin or the need to line up makes the real rate lower, perhaps by powers of ten. It's the forward rate alone, in the high-pressure limit, so a small molecule at a reactor's pressure can be far slower, and a surface far faster. The rates aren't checked against measurements, and an error of 10 kJ/mol changes one 8-fold at 300 °C. The methods share their entropies, whose error can be tenfold too, and isn't in the spread.", "200 °C": {"log10_of_the_rate_per_s": {"ωB97M-V": -53.4, "PBE0-D3(BJ)": -55.5, "r²SCAN-D4": -61.6, "ωB97M(2)": -57.1, "CCSD(T)": -56.3}, "spread_across_methods_in_powers_of_ten": 8.2, "in_ωB97M-V": {"set_by": "the products' parting", "ΔH_kJ_per_mol": 634, "log10_of_the_prefactor_of_exp(−ΔH/RT)_per_s": 16.6}}, "300 °C": {"log10_of_the_rate_per_s": {"ωB97M-V": -41.2, "PBE0-D3(BJ)": -42.9, "r²SCAN-D4": -48.0, "ωB97M(2)": -44.3, "CCSD(T)": -43.6}, "spread_across_methods_in_powers_of_ten": 6.8, "in_ωB97M-V": {"set_by": "the products' parting", "ΔH_kJ_per_mol": 635, "log10_of_the_prefactor_of_exp(−ΔH/RT)_per_s": 16.6}}, "400 °C": {"log10_of_the_rate_per_s": {"ωB97M-V": -32.6, "PBE0-D3(BJ)": -34.1, "r²SCAN-D4": -38.4, "ωB97M(2)": -35.3, "CCSD(T)": -34.7}, "spread_across_methods_in_powers_of_ten": 5.8, "in_ωB97M-V": {"set_by": "the products' parting", "ΔH_kJ_per_mol": 635, "log10_of_the_prefactor_of_exp(−ΔH/RT)_per_s": 16.7}}}, "species": [{"species": "WO2", "name": "tungsten dioxide", "formula": "O2W", "spin": "singlet", "⟨S²⟩_in_ωB97M-V": 0.443, "spins_tried": ["singlet", "triplet"], "electronic_energies_of_other_low_spins_over_this_one_kJ_per_mol": {"triplet": {"ωB97M-V": 20.7, "PBE0-D3(BJ)": 12.4, "r²SCAN-D4": 12.0, "ωB97M(2)": 24.9}}, "starts_relaxed": {"by the learned potential": 18, "by DFT, until clearly higher": 6}, "in_PBE0-D3(BJ)": {"bonds_to_the_centre": [{"ligand": "O", "count": 2, "distances_Å": {"W–O": 1.678}, "bond_order": 2.07, "relaxed_force_constant_N_per_m": 946, "ligand's_intrinsic_charge_e": -0.52}], "angles_degrees": {"O–W–O": [107]}, "centre's_charge_e": {"intrinsic": 1.04, "Bader": 1.71}, "centre's_intrinsic_spin_population": 0.0, "dipole_moment_D": 3.6, "highest_filled_level_eV": -6.95, "orbital_gap_eV": 3.68, "zero_point_energy_kJ_per_mol": 14.7, "entropy_at_298_K_J_per_mol_K": 273, "strongest_harmonic_infrared_bands_[cm⁻¹,km/mol]": [[346, 1], [1029, 169], [1082, 70]], "atoms_Å": "W 0.000 0.000 0.000; O 1.501 0.748 0.060; O -1.001 0.999 -0.902"}}, {"species": "WO", "name": "tungsten monoxide", "formula": "OW", "spin": "triplet", "⟨S²⟩_in_ωB97M-V": 2.055, "spins_tried": ["singlet", "triplet", "quintet"], "electronic_energies_of_other_low_spins_over_this_one_kJ_per_mol": {"broken-symmetry singlet (a mixture of spins, with ⟨S²⟩ = 1.00 in ωB97M-V)": {"ωB97M-V": 38.8, "PBE0-D3(BJ)": 28.7, "r²SCAN-D4": -4.6, "ωB97M(2)": 37.5}}, "starts_relaxed": {"by the learned potential": 26, "by DFT, until clearly higher": 3}, "in_PBE0-D3(BJ)": {"bonds_to_the_centre": [{"ligand": "O", "count": 1, "distances_Å": {"W–O": 1.643}, "bond_order": 2.37, "relaxed_force_constant_N_per_m": 1099, "ligand's_intrinsic_charge_e": -0.4}], "centre's_charge_e": {"intrinsic": 0.4, "Bader": 0.81}, "centre's_intrinsic_spin_population": 2.16, "dipole_moment_D": 2.1, "highest_filled_level_eV": -5.72, "orbital_gap_eV": 3.05, "zero_point_energy_kJ_per_mol": 6.7, "entropy_at_298_K_J_per_mol_K": 235, "strongest_harmonic_infrared_bands_[cm⁻¹,km/mol]": [[1126, 80]], "atoms_Å": "W 0.000 0.000 0.000; O -1.487 0.157 0.680"}}, {"species": "O", "name": "oxygen atom", "formula": "O", "smiles": "[O]", "spin": "triplet", "⟨S²⟩_in_ωB97M-V": 2.004}], "notes_on_the_results": {"doubts": ["ωB97M-V's reaction energy is 27 kJ/mol below CCSD(T)'s 664 (both electronic), so the main value is unsure.", "In ωB97M-V, WO2 is a mixture of spins (⟨S²⟩ is 0.44, against 0.00 for a pure singlet), and its energy isn't corrected for that.", "The methods disagree on the spin of WO: the broken-symmetry singlet (a mixture of spins, with ⟨S²⟩ = 1.00 in ωB97M-V) is lower in r²SCAN-D4. Every value is for the triplet."]}, "run_times": ["search over shapes, conformers and spins, with the learned potential OrbMol-v2, 2 runs (2 to 3 atoms): 11 to 13 s each on 4 vCPUs (AMD EPYC).", "PBE0-D3(BJ) relaxations and vibrations, in the DFT code, 3 runs (1 to 3 atoms): 5 to 537 s each on 4 vCPUs (AMD EPYC, Intel Xeon).", "single points in four functionals, with PBE0's charges and bond orders, in the DFT code, 5 runs (1 to 3 atoms): 4 to 168 s each on 4 vCPUs (AMD EPYC).", "PBE0 single points without and with spin–orbit coupling, in the DFT code, 3 runs (1 to 3 atoms): 5 to 34 s each on 4 vCPUs (AMD EPYC).", "CCSD(T) in a triple-zeta basis, and MP2 in a quadruple-zeta one, in the DFT code (3 atoms): 7 s on 8 vCPUs (AMD EPYC).", "CCSD(T) in a triple-zeta basis, and MP2 in a quadruple-zeta one, in the DFT code, 2 runs (1 to 2 atoms): 4 to 65 s each on 4 vCPUs (AMD EPYC).", "PBE0-D3(BJ) single points of the two unrelaxed fragments, in the DFT code (2 atoms): 12 s on 4 vCPUs (AMD EPYC)."]}